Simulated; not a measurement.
{"material": "amorphous Ta₀.₉Zn₀.₁O₂.₃₅ on 4H-SiC", "family": "amorphous insulators on GaN and silicon carbide", "design": {"channel": "4H-SiC", "host": "Ta", "guest": "Zn", "share": 0.1, "nitrogen": 0}, "what": "one periodic stack of amorphous Ta₀.₉Zn₀.₁O₂.₃₅ and 4H-SiC(0001), with two interfaces", "formula": "Ta26Zn3C120H24O80Si120", "method": "Quenched from the melt with the learned potential PET-MAD, and partly relaxed in r²SCAN with the channel's inner planes held. The barriers use this stack's line-up, HSE06 edges for the channel, and dielectric-dependent PBE0 edges for the vibrating glass. The channel is two mirrored halves, whose backs are capped with hydrogen and face each other across a gap.", "check_against_measurements": {"summary": "Barriers for holes were compared with 18 photoemission values from three groups, mostly of simple oxides on GaN. A change of insulator within one group's values was 0.63 eV off, against 1.03 eV for predicting no change, but among the metal oxides alone it was hardly better than predicting no change. Barriers for electrons failed the same check (1.6 eV off, no better than no change), and oxynitrides, the interface's own dipole and the other properties are unchecked.", "properties": {"barrier for holes": {"bar": "missed, with an error in a change of 0.63 eV, where 0.5 was allowed and predicting no change gives 1.03", "least_change_taken_as_resolved": "0.65 eV"}}, "failed": {"barrier for electrons": "an error in a change of 1.63 eV, against a bar of 0.50 and 1.60 for predicting no change"}}, "known_limit": "Against 12 measured cases on GaN and SiC, ten of this method's conduction edges were within about 0.8 eV, as often high as low. MgO's was about 3 eV too low, and that of an oxide of Al and Ti 1.5 eV too high. So a change in the barrier for electrons between insulators was no better than predicting none.", "caveats": ["By our own rule, a cell is partly crystallised if its cations' strongest Bragg peak is over half a perfect crystal's. Glassy ones have 0.15 to 0.4 of it, and some lie between.", "The hybrid's gaps of these glasses can miss those of real films by about 2 eV either way. Silica's is 9.9 eV against a measured 8.9 (Afanas'ev and Stesmans, 2000), and MgO's barriers on GaN are 2.3 eV for holes and 0.1 for electrons, against a measured 1.2 and 2.8 (Supardan and colleagues, 2019)."], "quench_ps": 14.1, "partly_crystallised": false, "strongest_bragg_peak_of_the_cations": 0.326, "barriers_ev": {"electrons": 0.276, "holes": 2.079}, "r2scan_gap_at_one_k_point_ev": 2.228, "largest_force_left_ev_angstrom": 0.567, "structure_from_learned_potential": {"lattice_angstrom": [[9.228, 5.328, 0.0], [-9.228, 5.328, 0.0], [0.0, 0.0, 46.047]], "sites_fractional": [["Si", 0.0032, 0.5053, 0.5946], ["Si", 0.1661, 0.8331, 0.5952], ["Si", 0.0028, 0.0056, 0.5956], ["Si", 0.1632, 0.3354, 0.5954], ["Si", 0.3331, 0.6718, 0.5953], ["Si", 0.3305, 0.1695, 0.5958], ["Si", 0.5004, 0.5048, 0.5954], ["Si", 0.6664, 0.8411, 0.5947], ["Si", 0.5022, 0.0049, 0.5947], ["Si", 0.6635, 0.3371, 0.5974], ["Si", 0.8328, 0.6755, 0.5951], ["Si", 0.8352, 0.1744, 0.5948], ["C", 0.1678, 0.6697, 0.5805], ["C", 0.3332, 0.0031, 0.5825], ["C", 0.1668, 0.1708, 0.5812], ["C", 0.3331, 0.5032, 0.5827], ["C", 0.4999, 0.8373, 0.5812], ["C", 0.498, 0.3368, 0.5822], ["C", 0.665, 0.672, 0.5813], ["C", 0.8345, 0.0048, 0.5821], ["C", 0.6671, 0.1722, 0.5818], ["C", 0.833, 0.5051, 0.5833], ["C", 0.0013, 0.8377, 0.5818], ["C", 0.0004, 0.3383, 0.5806], ["Si", 0.1668, 0.667, 0.5402], ["Si", 0.3332, 0.0005, 0.5409], ["Si", 0.1667, 0.1674, 0.5406], ["Si", 0.3332, 0.5003, 0.5409], ["Si", 0.4999, 0.8338, 0.5404], ["Si", 0.4995, 0.3339, 0.541], ["Si", 0.6661, 0.6674, 0.5404], ["Si", 0.8336, 0.0008, 0.5407], ["Si", 0.6668, 0.168, 0.5408], ["Si", 0.8331, 0.5007, 0.5413], ["Si", 0.0003, 0.834, 0.5407], ["Si", 0.0001, 0.3341, 0.5402], ["C", 0.1667, 0.5, 0.5269], ["C", 0.3333, 0.8333, 0.5269], ["C", 0.1667, 1.0, 0.5269], ["C", 0.3333, 0.3333, 0.5269], ["C", 0.5, 0.6667, 0.5269], ["C", 0.5, 0.1667, 0.5269], ["C", 0.6667, 0.5, 0.5269], ["C", 0.8333, 0.8333, 0.5269], ["C", 0.6667, 1.0, 0.5269], ["C", 0.8333, 0.3333, 0.5269], ["C", 0.0, 0.6667, 0.5269], ["C", 0.0, 0.1667, 0.5269], ["Si", 0.1667, 0.5, 0.4858], ["Si", 0.3333, 0.8333, 0.4858], ["Si", 0.1667, 1.0, 0.4858], ["Si", 0.3333, 0.3333, 0.4858], ["Si", 0.5, 0.6667, 0.4858], ["Si", 0.5, 0.1667, 0.4858], ["Si", 0.6667, 0.5, 0.4858], ["Si", 0.8333, 0.8333, 0.4858], ["Si", 0.6667, 1.0, 0.4858], ["Si", 0.8333, 0.3333, 0.4858], ["Si", 0.0, 0.6667, 0.4858], ["Si", 0.0, 0.1667, 0.4858], ["C", 0.1667, 0.6667, 0.4721], ["C", 0.3333, 0.0, 0.4721], ["C", 0.1667, 0.1667, 0.4721], ["C", 0.3333, 0.5, 0.4721], ["C", 0.5, 0.8333, 0.4721], ["C", 0.5, 0.3333, 0.4721], ["C", 0.6667, 0.6667, 0.4721], ["C", 0.8333, 0.0, 0.4721], ["C", 0.6667, 0.1667, 0.4721], ["C", 0.8333, 0.5, 0.4721], ["C", 0.0, 0.8333, 0.4721], ["C", 0.0, 0.3333, 0.4721], ["Si", 0.1667, 0.6667, 0.4311], ["Si", 0.3333, 0.0, 0.4311], ["Si", 0.1667, 0.1667, 0.4311], ["Si", 0.3333, 0.5, 0.4311], ["Si", 0.5, 0.8333, 0.4311], ["Si", 0.5, 0.3333, 0.4311], ["Si", 0.6667, 0.6667, 0.4311], ["Si", 0.8333, 0.0, 0.4311], ["Si", 0.6667, 0.1667, 0.4311], ["Si", 0.8333, 0.5, 0.4311], ["Si", 0.0, 0.8333, 0.4311], ["Si", 0.0, 0.3333, 0.4311], ["C", 1.0, 0.5, 0.4175], ["C", 0.1667, 0.8333, 0.4175], ["C", 0.0, 0.0, 0.4175], ["C", 0.1667, 0.3333, 0.4175], ["C", 0.3333, 0.6667, 0.4175], ["C", 0.3333, 0.1667, 0.4175], ["C", 0.5, 0.5, 0.4175], ["C", 0.6667, 0.8333, 0.4175], ["C", 0.5, 1.0, 0.4175], ["C", 0.6667, 0.3333, 0.4175], ["C", 0.8333, 0.6667, 0.4175], ["C", 0.8333, 0.1667, 0.4175], ["Si", 1.0, 0.5, 0.3764], ["Si", 0.1667, 0.8333, 0.3764], ["Si", 0.0, 0.0, 0.3764], ["Si", 0.1667, 0.3333, 0.3764], ["Si", 0.3333, 0.6667, 0.3764], ["Si", 0.3333, 0.1667, 0.3764], ["Si", 0.5, 0.5, 0.3764], ["Si", 0.6667, 0.8333, 0.3764], ["Si", 0.5, 1.0, 0.3764], ["Si", 0.6667, 0.3333, 0.3764], ["Si", 0.8333, 0.6667, 0.3764], ["Si", 0.8333, 0.1667, 0.3764], ["C", 0.1667, 0.6667, 0.3627], ["C", 0.3333, 0.0, 0.3627], ["C", 0.1667, 0.1667, 0.3627], ["C", 0.3333, 0.5, 0.3627], ["C", 0.5, 0.8333, 0.3627], ["C", 0.5, 0.3333, 0.3627], ["C", 0.6667, 0.6667, 0.3627], ["C", 0.8333, 0.0, 0.3627], ["C", 0.6667, 0.1667, 0.3627], ["C", 0.8333, 0.5, 0.3627], ["C", 0.0, 0.8333, 0.3627], ["C", 0.0, 0.3333, 0.3627], ["H", 0.1667, 0.6667, 0.3395], ["H", 0.3333, 0.0, 0.3395], ["H", 0.1667, 0.1667, 0.3395], ["H", 0.3333, 0.5, 0.3395], ["H", 0.5, 0.8333, 0.3395], ["H", 0.5, 0.3333, 0.3395], ["H", 0.6667, 0.6667, 0.3395], ["H", 0.8333, 0.0, 0.3395], ["H", 0.6667, 0.1667, 0.3395], ["H", 0.8333, 0.5, 0.3395], ["H", 0.0, 0.8333, 0.3395], ["H", 0.0, 0.3333, 0.3395], ["Si", 0.0073, 0.4997, 0.9994], ["Si", 0.1649, 0.8306, 0.0003], ["Si", 0.9998, 0.9945, 0.9994], ["Si", 0.1679, 0.3309, 0.0002], ["Si", 0.3411, 0.6743, 0.9989], ["Si", 0.3306, 0.1655, 0.9992], ["Si", 0.506, 0.5008, 0.9979], ["Si", 0.669, 0.8408, 0.0003], ["Si", 0.5003, 0.0003, 0.0016], ["Si", 0.6659, 0.3296, 0.0024], ["Si", 0.8331, 0.6657, 0.9996], ["Si", 0.8343, 0.1726, 0.999], ["C", 0.1707, 0.6674, 0.0132], ["C", 0.3315, 0.9994, 0.0133], ["C", 0.165, 0.164, 0.0137], ["C", 0.3371, 0.5017, 0.0114], ["C", 0.5022, 0.8354, 0.0151], ["C", 0.4989, 0.333, 0.0134], ["C", 0.6681, 0.6692, 0.0126], ["C", 0.8377, 0.0052, 0.0127], ["C", 0.668, 0.165, 0.015], ["C", 0.8367, 0.5001, 0.0128], ["C", 0.9986, 0.8298, 0.0142], ["C", 0.0025, 0.3334, 0.0138], ["Si", 0.1675, 0.6668, 0.0544], ["Si", 0.3327, 0.9999, 0.0545], ["Si", 0.1661, 0.166, 0.0545], ["Si", 0.3344, 0.5006, 0.0537], ["Si", 0.5002, 0.8334, 0.0551], ["Si", 0.4991, 0.3333, 0.0545], ["Si", 0.6667, 0.667, 0.0542], ["Si", 0.8344, 0.0015, 0.0541], ["Si", 0.6672, 0.166, 0.0552], ["Si", 0.8346, 0.5006, 0.0544], ["Si", 0.9995, 0.8327, 0.0548], ["Si", 0.0002, 0.333, 0.0546], ["C", 0.1667, 0.5, 0.0682], ["C", 0.3333, 0.8333, 0.0682], ["C", 0.1667, 1.0, 0.0682], ["C", 0.3333, 0.3333, 0.0682], ["C", 0.5, 0.6667, 0.0682], ["C", 0.5, 0.1667, 0.0682], ["C", 0.6667, 0.5, 0.0682], ["C", 0.8333, 0.8333, 0.0682], ["C", 0.6667, 1.0, 0.0682], ["C", 0.8333, 0.3333, 0.0682], ["C", 0.0, 0.6667, 0.0682], ["C", 0.0, 0.1667, 0.0682], ["Si", 0.1667, 0.5, 0.1094], ["Si", 0.3333, 0.8333, 0.1094], ["Si", 0.1667, 1.0, 0.1094], ["Si", 0.3333, 0.3333, 0.1094], ["Si", 0.5, 0.6667, 0.1094], ["Si", 0.5, 0.1667, 0.1094], ["Si", 0.6667, 0.5, 0.1094], ["Si", 0.8333, 0.8333, 0.1094], ["Si", 0.6667, 1.0, 0.1094], ["Si", 0.8333, 0.3333, 0.1094], ["Si", 0.0, 0.6667, 0.1094], ["Si", 0.0, 0.1667, 0.1094], ["C", 0.1667, 0.6667, 0.1231], ["C", 0.3333, 0.0, 0.1231], ["C", 0.1667, 0.1667, 0.1231], ["C", 0.3333, 0.5, 0.1231], ["C", 0.5, 0.8333, 0.1231], ["C", 0.5, 0.3333, 0.1231], ["C", 0.6667, 0.6667, 0.1231], ["C", 0.8333, 0.0, 0.1231], ["C", 0.6667, 0.1667, 0.1231], ["C", 0.8333, 0.5, 0.1231], ["C", 0.0, 0.8333, 0.1231], ["C", 0.0, 0.3333, 0.1231], ["Si", 0.1667, 0.6667, 0.1641], ["Si", 0.3333, 0.0, 0.1641], ["Si", 0.1667, 0.1667, 0.1641], ["Si", 0.3333, 0.5, 0.1641], ["Si", 0.5, 0.8333, 0.1641], ["Si", 0.5, 0.3333, 0.1641], ["Si", 0.6667, 0.6667, 0.1641], ["Si", 0.8333, 0.0, 0.1641], ["Si", 0.6667, 0.1667, 0.1641], ["Si", 0.8333, 0.5, 0.1641], ["Si", 0.0, 0.8333, 0.1641], ["Si", 0.0, 0.3333, 0.1641], ["C", 1.0, 0.5, 0.1776], ["C", 0.1667, 0.8333, 0.1776], ["C", 0.0, 0.0, 0.1776], ["C", 0.1667, 0.3333, 0.1776], ["C", 0.3333, 0.6667, 0.1776], ["C", 0.3333, 0.1667, 0.1776], ["C", 0.5, 0.5, 0.1776], ["C", 0.6667, 0.8333, 0.1776], ["C", 0.5, 1.0, 0.1776], ["C", 0.6667, 0.3333, 0.1776], ["C", 0.8333, 0.6667, 0.1776], ["C", 0.8333, 0.1667, 0.1776], ["Si", 1.0, 0.5, 0.2187], ["Si", 0.1667, 0.8333, 0.2187], ["Si", 0.0, 0.0, 0.2187], ["Si", 0.1667, 0.3333, 0.2187], ["Si", 0.3333, 0.6667, 0.2187], ["Si", 0.3333, 0.1667, 0.2187], ["Si", 0.5, 0.5, 0.2187], ["Si", 0.6667, 0.8333, 0.2187], ["Si", 0.5, 1.0, 0.2187], ["Si", 0.6667, 0.3333, 0.2187], ["Si", 0.8333, 0.6667, 0.2187], ["Si", 0.8333, 0.1667, 0.2187], ["C", 0.1667, 0.6667, 0.2324], ["C", 0.3333, 0.0, 0.2324], ["C", 0.1667, 0.1667, 0.2324], ["C", 0.3333, 0.5, 0.2324], ["C", 0.5, 0.8333, 0.2324], ["C", 0.5, 0.3333, 0.2324], ["C", 0.6667, 0.6667, 0.2324], ["C", 0.8333, 0.0, 0.2324], ["C", 0.6667, 0.1667, 0.2324], ["C", 0.8333, 0.5, 0.2324], ["C", 0.0, 0.8333, 0.2324], ["C", 0.0, 0.3333, 0.2324], ["H", 0.1667, 0.6667, 0.2557], ["H", 0.3333, 0.0, 0.2557], ["H", 0.1667, 0.1667, 0.2557], ["H", 0.3333, 0.5, 0.2557], ["H", 0.5, 0.8333, 0.2557], ["H", 0.5, 0.3333, 0.2557], ["H", 0.6667, 0.6667, 0.2557], ["H", 0.8333, 0.0, 0.2557], ["H", 0.6667, 0.1667, 0.2557], ["H", 0.8333, 0.5, 0.2557], ["H", 0.0, 0.8333, 0.2557], ["H", 0.0, 0.3333, 0.2557], ["O", 0.0469, 0.1386, 0.8365], ["O", 0.2112, 0.4863, 0.9111], ["O", 0.817, 0.6998, 0.6302], ["Ta", 0.5457, 0.919, 0.664], ["O", 0.2755, 0.6219, 0.7308], ["O", 0.0175, 0.0149, 0.6307], ["O", 0.0776, 0.4416, 0.7781], ["O", 0.1423, 0.8161, 0.9647], ["O", 0.8322, 0.3432, 0.6759], ["O", 0.2574, 0.9475, 0.843], ["O", 0.216, 0.3294, 0.7298], ["Ta", 0.3976, 0.3416, 0.7957], ["O", 0.7372, 0.6232, 0.6848], ["O", 0.3323, 0.6834, 0.6307], ["Ta", 0.0183, 0.2622, 0.8098], ["O", 0.7632, 0.466, 0.7293], ["Ta", 0.1262, 0.4402, 0.738], ["Ta", 0.4022, 0.6122, 0.8969], ["O", 0.3201, 0.168, 0.6315], ["O", 0.6784, 0.1733, 0.7467], ["O", 0.11, 0.7651, 0.7945], ["O", 0.8071, 0.6788, 0.7818], ["Ta", 0.7067, 0.24, 0.9343], ["O", 0.0619, 0.7058, 0.9085], ["O", 0.0366, 0.687, 0.6828], ["Ta", 0.1832, 0.6828, 0.658], ["O", 0.1469, 0.3267, 0.6306], ["O", 0.6204, 0.0536, 0.9184], ["O", 0.6374, 0.862, 0.8008], ["Ta", 0.4527, 0.0222, 0.8333], ["O", 0.0292, 0.491, 0.9643], ["O", 0.491, 0.8827, 0.8447], ["Ta", 0.1257, 0.0157, 0.8293], ["O", 0.8894, 0.4938, 0.8042], ["O", 0.828, 0.2458, 0.8265], ["Zn", 0.4966, 0.2792, 0.6577], ["O", 0.3118, 0.1628, 0.9643], ["O", 0.5768, 0.1977, 0.8523], ["Ta", 0.4767, 0.7145, 0.8191], ["O", 0.5055, 0.5417, 0.721], ["Ta", 0.002, 0.8011, 0.9374], ["O", 0.3372, 0.3094, 0.6781], ["Zn", 0.4823, 0.7138, 0.7228], ["O", 0.6673, 0.8664, 0.9656], ["O", 0.3558, 0.8289, 0.6781], ["O", 0.1626, 0.8097, 0.6303], ["Ta", 0.4018, 0.3505, 0.7177], ["O", 0.0818, 0.6529, 0.8491], ["O", 0.8491, 0.1925, 0.6299], ["O", 0.5149, 0.0025, 0.6303], ["O", 0.9382, 0.354, 0.7238], ["O", 0.9861, 0.852, 0.8531], ["Ta", 0.5207, 0.8627, 0.9396], ["O", 0.8221, 0.6901, 0.9083], ["O", 0.002, 0.9716, 0.9642], ["Ta", 0.0486, 0.3677, 0.9344], ["O", 0.8006, 0.5025, 0.8613], ["O", 0.5806, 0.7682, 0.6809], ["O", 0.0916, 0.9667, 0.9146], ["O", 0.3114, 0.6898, 0.8019], ["O", 0.6507, 0.3379, 0.6319], ["Ta", 0.9882, 0.3296, 0.6579], ["Ta", 0.6364, 0.543, 0.9261], ["Ta", 0.9614, 0.6857, 0.8734], ["O", 0.3267, 0.1832, 0.8221], ["O", 0.1019, 0.4336, 0.8318], ["O", 0.6089, 0.3661, 0.8039], ["O", 0.4258, 0.6258, 0.8572], ["O", 0.6601, 0.3124, 0.9678], ["O", 0.0252, 0.5099, 0.6303], ["O", 0.1618, 0.3183, 0.9643], ["Ta", 0.0993, 0.5942, 0.8098], ["O", 0.5168, 0.5239, 0.6323], ["Ta", 0.9847, 0.7976, 0.7683], ["O", 0.6602, 0.8445, 0.6314], ["Ta", 0.6616, 0.6775, 0.6542], ["O", 0.3672, 0.7064, 0.964], ["O", 0.0157, 0.6648, 0.7442], ["Ta", 0.7388, 0.3563, 0.8322], ["O", 0.0213, 0.1969, 0.6782], ["O", 0.8324, 0.6671, 0.9632], ["O", 0.2989, 0.2451, 0.9067], ["O", 0.144, 0.5047, 0.6764], ["Ta", 0.7221, 0.2743, 0.7109], ["Ta", 0.153, 0.1387, 0.6607], ["O", 0.1467, 0.0134, 0.6856], ["O", 0.5024, 0.4973, 0.8972], ["Ta", 0.9006, 0.6576, 0.7108], ["O", 0.0624, 0.978, 0.7913], ["O", 0.3921, 0.7811, 0.9065], ["O", 0.8761, 0.1284, 0.7808], ["O", 0.8337, 0.202, 0.9633], ["O", 0.2061, 0.302, 0.7924], ["O", 0.6374, 0.0729, 0.6885], ["O", 0.5025, 0.9999, 0.9663], ["O", 0.653, 0.3788, 0.918], ["O", 0.573, 0.7185, 0.9219], ["O", 0.0222, 0.1925, 0.9205], ["Ta", 0.672, 0.022, 0.7722], ["Zn", 0.7476, 0.476, 0.7715], ["O", 0.8824, 0.3462, 0.914], ["O", 0.5411, 0.2766, 0.7009], ["O", 0.5289, 0.5017, 0.9623], ["O", 0.5223, 0.0407, 0.7951], ["O", 0.4251, 0.2968, 0.7578], ["Ta", 0.1751, 0.1541, 0.934], ["O", 0.608, 0.8875, 0.7437], ["O", 0.4777, 0.5426, 0.8048], ["O", 0.9209, 0.8242, 0.7293]]}, "structure_after_r2scan": {"lattice_angstrom": [[9.228, 5.328, 0.0], [-9.228, 5.328, 0.0], [0.0, 0.0, 46.047]], "sites_fractional": [["Si", 0.0014, 0.502, 0.594], ["Si", 0.1648, 0.8308, 0.5951], ["Si", 0.0033, 0.0032, 0.5963], ["Si", 0.1624, 0.3327, 0.5955], ["Si", 0.3335, 0.6702, 0.5954], ["Si", 0.3302, 0.167, 0.5952], ["Si", 0.498, 0.4997, 0.5938], ["Si", 0.6645, 0.835, 0.595], ["Si", 0.5013, 0.0007, 0.5948], ["Si", 0.6632, 0.3338, 0.5967], ["Si", 0.831, 0.6715, 0.5953], ["Si", 0.8334, 0.1724, 0.5949], ["C", 0.1672, 0.6674, 0.5808], ["C", 0.3327, 0.0002, 0.5825], ["C", 0.166, 0.1684, 0.5813], ["C", 0.3312, 0.5011, 0.5825], ["C", 0.4999, 0.8344, 0.5812], ["C", 0.4975, 0.3332, 0.5815], ["C", 0.6643, 0.6684, 0.5811], ["C", 0.8337, 0.0021, 0.5832], ["C", 0.6656, 0.1685, 0.5817], ["C", 0.8324, 0.5027, 0.583], ["C", 0.9997, 0.8351, 0.5822], ["C", 0.9994, 0.3354, 0.5806], ["Si", 0.1669, 0.6667, 0.5402], ["Si", 0.3332, 1.0, 0.5409], ["Si", 0.1665, 0.1669, 0.5406], ["Si", 0.3326, 0.5, 0.5408], ["Si", 0.5, 0.8333, 0.5403], ["Si", 0.4994, 0.333, 0.5406], ["Si", 0.6662, 0.667, 0.5403], ["Si", 0.8335, 0.0003, 0.5411], ["Si", 0.6664, 0.1671, 0.5407], ["Si", 0.833, 0.5004, 0.5411], ["Si", 0.0, 0.8336, 0.5408], ["Si", 1.0, 0.3335, 0.5402], ["C", 0.1667, 0.5, 0.5269], ["C", 0.3333, 0.8333, 0.5269], ["C", 0.1667, 1.0, 0.5269], ["C", 0.3333, 0.3333, 0.5269], ["C", 0.5, 0.6667, 0.5269], ["C", 0.5, 0.1667, 0.5269], ["C", 0.6667, 0.5, 0.5269], ["C", 0.8333, 0.8333, 0.5269], ["C", 0.6667, 1.0, 0.5269], ["C", 0.8333, 0.3333, 0.5269], ["C", 0.0, 0.6667, 0.5269], ["C", 0.0, 0.1667, 0.5269], ["Si", 0.1667, 0.5, 0.4858], ["Si", 0.3333, 0.8333, 0.4858], ["Si", 0.1667, 1.0, 0.4858], ["Si", 0.3333, 0.3333, 0.4858], ["Si", 0.5, 0.6667, 0.4858], ["Si", 0.5, 0.1667, 0.4858], ["Si", 0.6667, 0.5, 0.4858], ["Si", 0.8333, 0.8333, 0.4858], ["Si", 0.6667, 1.0, 0.4858], ["Si", 0.8333, 0.3333, 0.4858], ["Si", 0.0, 0.6667, 0.4858], ["Si", 0.0, 0.1667, 0.4858], ["C", 0.1667, 0.6667, 0.4721], ["C", 0.3333, 0.0, 0.4721], ["C", 0.1667, 0.1667, 0.4721], ["C", 0.3333, 0.5, 0.4721], ["C", 0.5, 0.8333, 0.4721], ["C", 0.5, 0.3333, 0.4721], ["C", 0.6667, 0.6667, 0.4721], ["C", 0.8333, 0.0, 0.4721], ["C", 0.6667, 0.1667, 0.4721], ["C", 0.8333, 0.5, 0.4721], ["C", 0.0, 0.8333, 0.4721], ["C", 0.0, 0.3333, 0.4721], ["Si", 0.1667, 0.6667, 0.4311], ["Si", 0.3333, 0.0, 0.4311], ["Si", 0.1667, 0.1667, 0.4311], ["Si", 0.3333, 0.5, 0.4311], ["Si", 0.5, 0.8333, 0.4311], ["Si", 0.5, 0.3333, 0.4311], ["Si", 0.6667, 0.6667, 0.4311], ["Si", 0.8333, 0.0, 0.4311], ["Si", 0.6667, 0.1667, 0.4311], ["Si", 0.8333, 0.5, 0.4311], ["Si", 0.0, 0.8333, 0.4311], ["Si", 0.0, 0.3333, 0.4311], ["C", 1.0, 0.5, 0.4175], ["C", 0.1667, 0.8333, 0.4175], ["C", 0.0, 0.0, 0.4175], ["C", 0.1667, 0.3333, 0.4175], ["C", 0.3333, 0.6667, 0.4175], ["C", 0.3333, 0.1667, 0.4175], ["C", 0.5, 0.5, 0.4175], ["C", 0.6667, 0.8333, 0.4175], ["C", 0.5, 1.0, 0.4175], ["C", 0.6667, 0.3333, 0.4175], ["C", 0.8333, 0.6667, 0.4175], ["C", 0.8333, 0.1667, 0.4175], ["Si", 1.0, 0.5, 0.3764], ["Si", 0.1667, 0.8333, 0.3764], ["Si", 0.0, 0.0, 0.3764], ["Si", 0.1667, 0.3333, 0.3764], ["Si", 0.3333, 0.6667, 0.3764], ["Si", 0.3333, 0.1667, 0.3764], ["Si", 0.5, 0.5, 0.3764], ["Si", 0.6667, 0.8333, 0.3764], ["Si", 0.5, 1.0, 0.3764], ["Si", 0.6667, 0.3333, 0.3764], ["Si", 0.8333, 0.6667, 0.3764], ["Si", 0.8333, 0.1667, 0.3764], ["C", 0.1667, 0.6667, 0.3627], ["C", 0.3333, 0.0, 0.3627], ["C", 0.1667, 0.1667, 0.3627], ["C", 0.3333, 0.5, 0.3627], ["C", 0.5, 0.8333, 0.3627], ["C", 0.5, 0.3333, 0.3627], ["C", 0.6667, 0.6667, 0.3627], ["C", 0.8333, 0.0, 0.3627], ["C", 0.6667, 0.1667, 0.3627], ["C", 0.8333, 0.5, 0.3627], ["C", 0.0, 0.8333, 0.3627], ["C", 0.0, 0.3333, 0.3627], ["H", 0.1667, 0.6667, 0.3395], ["H", 0.3333, 0.0, 0.3395], ["H", 0.1667, 0.1667, 0.3395], ["H", 0.3333, 0.5, 0.3395], ["H", 0.5, 0.8333, 0.3395], ["H", 0.5, 0.3333, 0.3395], ["H", 0.6667, 0.6667, 0.3395], ["H", 0.8333, 0.0, 0.3395], ["H", 0.6667, 0.1667, 0.3395], ["H", 0.8333, 0.5, 0.3395], ["H", 0.0, 0.8333, 0.3395], ["H", 0.0, 0.3333, 0.3395], ["Si", 0.005, 0.498, 0.9992], ["Si", 0.1641, 0.8296, 0.9998], ["Si", 0.0003, 0.9983, 0.0008], ["Si", 0.1662, 0.3299, 0.0005], ["Si", 0.3402, 0.6735, 0.9992], ["Si", 0.328, 0.1655, 0.9983], ["Si", 0.5047, 0.4988, 0.9996], ["Si", 0.6693, 0.8374, 0.0005], ["Si", 0.504, 0.0025, 0.9997], ["Si", 0.6674, 0.3342, 0.0008], ["Si", 0.8344, 0.6663, 0.0005], ["Si", 0.8349, 0.1699, 0.0002], ["C", 0.1694, 0.6664, 0.0129], ["C", 0.333, 0.9991, 0.0115], ["C", 0.1666, 0.166, 0.0144], ["C", 0.3362, 0.5013, 0.0116], ["C", 0.5029, 0.8368, 0.0143], ["C", 0.4986, 0.3304, 0.0133], ["C", 0.6685, 0.6681, 0.0132], ["C", 0.8352, 0.0029, 0.0136], ["C", 0.6678, 0.1683, 0.0139], ["C", 0.8367, 0.4999, 0.013], ["C", 0.0002, 0.8312, 0.0142], ["C", 0.0019, 0.3333, 0.0141], ["Si", 0.1671, 0.6665, 0.0543], ["Si", 0.3331, 0.9998, 0.0539], ["Si", 0.1667, 0.1666, 0.0548], ["Si", 0.3339, 0.5004, 0.0539], ["Si", 0.5003, 0.8341, 0.0548], ["Si", 0.499, 0.3322, 0.0544], ["Si", 0.667, 0.667, 0.0545], ["Si", 0.8337, 0.0009, 0.0546], ["Si", 0.6667, 0.1667, 0.0548], ["Si", 0.8343, 0.5, 0.0544], ["Si", 0.9999, 0.8326, 0.0548], ["Si", 0.0001, 0.3331, 0.0548], ["C", 0.1667, 0.5, 0.0682], ["C", 0.3333, 0.8333, 0.0682], ["C", 0.1667, 1.0, 0.0682], ["C", 0.3333, 0.3333, 0.0682], ["C", 0.5, 0.6667, 0.0682], ["C", 0.5, 0.1667, 0.0682], ["C", 0.6667, 0.5, 0.0682], ["C", 0.8333, 0.8333, 0.0682], ["C", 0.6667, 1.0, 0.0682], ["C", 0.8333, 0.3333, 0.0682], ["C", 0.0, 0.6667, 0.0682], ["C", 0.0, 0.1667, 0.0682], ["Si", 0.1667, 0.5, 0.1094], ["Si", 0.3333, 0.8333, 0.1094], ["Si", 0.1667, 1.0, 0.1094], ["Si", 0.3333, 0.3333, 0.1094], ["Si", 0.5, 0.6667, 0.1094], ["Si", 0.5, 0.1667, 0.1094], ["Si", 0.6667, 0.5, 0.1094], ["Si", 0.8333, 0.8333, 0.1094], ["Si", 0.6667, 1.0, 0.1094], ["Si", 0.8333, 0.3333, 0.1094], ["Si", 0.0, 0.6667, 0.1094], ["Si", 0.0, 0.1667, 0.1094], ["C", 0.1667, 0.6667, 0.1231], ["C", 0.3333, 0.0, 0.1231], ["C", 0.1667, 0.1667, 0.1231], ["C", 0.3333, 0.5, 0.1231], ["C", 0.5, 0.8333, 0.1231], ["C", 0.5, 0.3333, 0.1231], ["C", 0.6667, 0.6667, 0.1231], ["C", 0.8333, 0.0, 0.1231], ["C", 0.6667, 0.1667, 0.1231], ["C", 0.8333, 0.5, 0.1231], ["C", 0.0, 0.8333, 0.1231], ["C", 0.0, 0.3333, 0.1231], ["Si", 0.1667, 0.6667, 0.1641], ["Si", 0.3333, 0.0, 0.1641], ["Si", 0.1667, 0.1667, 0.1641], ["Si", 0.3333, 0.5, 0.1641], ["Si", 0.5, 0.8333, 0.1641], ["Si", 0.5, 0.3333, 0.1641], ["Si", 0.6667, 0.6667, 0.1641], ["Si", 0.8333, 0.0, 0.1641], ["Si", 0.6667, 0.1667, 0.1641], ["Si", 0.8333, 0.5, 0.1641], ["Si", 0.0, 0.8333, 0.1641], ["Si", 0.0, 0.3333, 0.1641], ["C", 1.0, 0.5, 0.1776], ["C", 0.1667, 0.8333, 0.1776], ["C", 0.0, 0.0, 0.1776], ["C", 0.1667, 0.3333, 0.1776], ["C", 0.3333, 0.6667, 0.1776], ["C", 0.3333, 0.1667, 0.1776], ["C", 0.5, 0.5, 0.1776], ["C", 0.6667, 0.8333, 0.1776], ["C", 0.5, 1.0, 0.1776], ["C", 0.6667, 0.3333, 0.1776], ["C", 0.8333, 0.6667, 0.1776], ["C", 0.8333, 0.1667, 0.1776], ["Si", 1.0, 0.5, 0.2187], ["Si", 0.1667, 0.8333, 0.2187], ["Si", 0.0, 0.0, 0.2187], ["Si", 0.1667, 0.3333, 0.2187], ["Si", 0.3333, 0.6667, 0.2187], ["Si", 0.3333, 0.1667, 0.2187], ["Si", 0.5, 0.5, 0.2187], ["Si", 0.6667, 0.8333, 0.2187], ["Si", 0.5, 1.0, 0.2187], ["Si", 0.6667, 0.3333, 0.2187], ["Si", 0.8333, 0.6667, 0.2187], ["Si", 0.8333, 0.1667, 0.2187], ["C", 0.1667, 0.6667, 0.2324], ["C", 0.3333, 0.0, 0.2324], ["C", 0.1667, 0.1667, 0.2324], ["C", 0.3333, 0.5, 0.2324], ["C", 0.5, 0.8333, 0.2324], ["C", 0.5, 0.3333, 0.2324], ["C", 0.6667, 0.6667, 0.2324], ["C", 0.8333, 0.0, 0.2324], ["C", 0.6667, 0.1667, 0.2324], ["C", 0.8333, 0.5, 0.2324], ["C", 0.0, 0.8333, 0.2324], ["C", 0.0, 0.3333, 0.2324], ["H", 0.1667, 0.6667, 0.2557], ["H", 0.3333, 0.0, 0.2557], ["H", 0.1667, 0.1667, 0.2557], ["H", 0.3333, 0.5, 0.2557], ["H", 0.5, 0.8333, 0.2557], ["H", 0.5, 0.3333, 0.2557], ["H", 0.6667, 0.6667, 0.2557], ["H", 0.8333, 0.0, 0.2557], ["H", 0.6667, 0.1667, 0.2557], ["H", 0.8333, 0.5, 0.2557], ["H", 0.0, 0.8333, 0.2557], ["H", 0.0, 0.3333, 0.2557], ["O", 0.9921, 0.0274, 0.8346], ["O", 0.1989, 0.4621, 0.912], ["O", 0.8113, 0.6885, 0.6306], ["Ta", 0.5248, 0.8768, 0.6612], ["O", 0.2371, 0.5353, 0.7324], ["O", 0.024, 0.014, 0.6317], ["O", 0.0298, 0.3387, 0.7789], ["O", 0.1412, 0.8086, 0.9637], ["O", 0.8321, 0.3609, 0.6814], ["O", 0.1998, 0.8352, 0.8418], ["O", 0.1748, 0.2492, 0.7308], ["Ta", 0.3514, 0.2398, 0.7941], ["O", 0.6999, 0.5539, 0.6825], ["O", 0.3374, 0.6879, 0.6313], ["Ta", 0.9657, 0.1554, 0.8089], ["O", 0.7156, 0.3814, 0.7307], ["Ta", 0.0844, 0.3547, 0.7389], ["Ta", 0.3962, 0.5744, 0.8988], ["O", 0.3204, 0.1655, 0.6311], ["O", 0.6334, 0.0925, 0.7461], ["O", 0.0712, 0.6479, 0.7901], ["O", 0.7777, 0.5818, 0.7808], ["Ta", 0.6815, 0.186, 0.9355], ["O", 0.0457, 0.6517, 0.9051], ["O", 0.0173, 0.6672, 0.6806], ["Ta", 0.173, 0.6784, 0.658], ["O", 0.1452, 0.3203, 0.6309], ["O", 0.6299, 0.0136, 0.9155], ["O", 0.5857, 0.7657, 0.7979], ["Ta", 0.3973, 0.9273, 0.8308], ["O", 0.0192, 0.4885, 0.9636], ["O", 0.4404, 0.7903, 0.8414], ["Ta", 0.0769, 0.9098, 0.8277], ["O", 0.8422, 0.3911, 0.8051], ["O", 0.7733, 0.1369, 0.8246], ["Zn", 0.4982, 0.2497, 0.6568], ["O", 0.3066, 0.1631, 0.9631], ["O", 0.5258, 0.0947, 0.8515], ["Ta", 0.4402, 0.6169, 0.8195], ["O", 0.4619, 0.4525, 0.7241], ["Ta", 0.9916, 0.7376, 0.936], ["O", 0.3426, 0.3246, 0.6752], ["Zn", 0.4415, 0.6232, 0.7215], ["O", 0.6646, 0.8498, 0.9654], ["O", 0.3437, 0.8139, 0.6792], ["O", 0.1601, 0.8081, 0.6303], ["Ta", 0.3548, 0.2626, 0.7143], ["O", 0.0346, 0.5497, 0.85], ["O", 0.844, 0.1968, 0.6302], ["O", 0.5103, 0.9901, 0.6306], ["O", 0.8941, 0.2598, 0.7234], ["O", 0.9293, 0.7421, 0.8516], ["Ta", 0.5214, 0.8326, 0.9376], ["O", 0.7853, 0.58, 0.91], ["O", 0.0007, 0.9844, 0.9663], ["Ta", 0.0342, 0.3494, 0.9354], ["O", 0.7523, 0.3998, 0.8612], ["O", 0.5501, 0.7188, 0.6797], ["O", 0.0312, 0.9027, 0.9178], ["O", 0.2627, 0.5729, 0.8055], ["O", 0.6535, 0.3333, 0.6313], ["Ta", 0.974, 0.3309, 0.6587], ["Ta", 0.6085, 0.4484, 0.9316], ["Ta", 0.9115, 0.5858, 0.8735], ["O", 0.2814, 0.0685, 0.8189], ["O", 0.0437, 0.3198, 0.8326], ["O", 0.5606, 0.2643, 0.804], ["O", 0.4344, 0.5623, 0.8595], ["O", 0.6674, 0.3343, 0.9646], ["O", 0.0212, 0.5042, 0.6299], ["O", 0.1514, 0.3135, 0.9648], ["Ta", 0.052, 0.4879, 0.8118], ["O", 0.5067, 0.5079, 0.6303], ["Ta", 0.9505, 0.6919, 0.7648], ["O", 0.6499, 0.8244, 0.6318], ["Ta", 0.6475, 0.6435, 0.6544], ["O", 0.3643, 0.705, 0.9641], ["O", 0.982, 0.5647, 0.7384], ["Ta", 0.6904, 0.2531, 0.8323], ["O", 0.0174, 0.1994, 0.6768], ["O", 0.8345, 0.6564, 0.9642], ["O", 0.2503, 0.1511, 0.9033], ["O", 0.1395, 0.4994, 0.6751], ["Ta", 0.6901, 0.203, 0.7121], ["Ta", 0.1604, 0.1572, 0.6592], ["O", 0.1878, 0.0674, 0.6906], ["O", 0.46, 0.4333, 0.9089], ["Ta", 0.8616, 0.5598, 0.7061], ["O", 0.0255, 0.8679, 0.7895], ["O", 0.3827, 0.744, 0.9055], ["O", 0.8263, 0.029, 0.7788], ["O", 0.833, 0.1922, 0.9644], ["O", 0.1583, 0.1972, 0.7929], ["O", 0.641, 0.0368, 0.6847], ["O", 0.526, 0.0129, 0.9636], ["O", 0.5825, 0.2692, 0.916], ["O", 0.5712, 0.6959, 0.9206], ["O", 0.0126, 0.1758, 0.9207], ["Ta", 0.6218, 0.9302, 0.7707], ["Zn", 0.6961, 0.3775, 0.7725], ["O", 0.8584, 0.3178, 0.9161], ["O", 0.5053, 0.204, 0.6981], ["O", 0.5264, 0.492, 0.9645], ["O", 0.4684, 0.9436, 0.7926], ["O", 0.3789, 0.2046, 0.7562], ["Ta", 0.1438, 0.1117, 0.9344], ["O", 0.5629, 0.8052, 0.7408], ["O", 0.4326, 0.4403, 0.805], ["O", 0.8764, 0.7195, 0.7274]]}, "definitions": "The barrier for holes is the channel's valence edge less the insulator's, and that for electrons is the insulator's conduction edge less the channel's. By our own rule, the glass's valence edge passes over one filled level for every 20 anions, which in oxides usually puts it 0.2 to 0.7 eV under the highest, and with nitrogen can put it further. Its conduction edge passes over up to as many empty levels that are spread over fewer than ten atoms.", "run_times": ["r²SCAN and HSE06 on the channel's crystal (8 atoms): 8 s on 16 vCPUs (Intel Xeon).", "melt, quench and vibrations of the glass with PET-MAD, 6 runs (97 atoms): 1,126 to 2,137 s each on 4 vCPUs (AMD EPYC, Intel Xeon).", "r²SCAN relaxation of the glass in the DFT code, 6 runs (97 atoms): 200 to 840 s each on 16 vCPUs (Intel Xeon).", "levels of the glass in the DFT code, once with HSE06 and twice with dielectric-dependent PBE0, 6 runs (97 atoms): 305 to 624 s each on 16 vCPUs (Intel Xeon).", "melt and quench of the insulator on the channel with PET-MAD, 10 runs (277 atoms): 1,338 to 4,144 s each on 16 vCPUs (AMD EPYC).", "r²SCAN relaxation of the stack in the DFT code, 10 runs (373 atoms): 227 to 545 s each on 16 vCPUs (Intel Xeon)."]}